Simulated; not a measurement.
{"formula": "Cs3Mg2PuBr9", "space_group": "P-3m1", "property": "relaxed structure and formation energy", "method": {"name": "r²SCAN+U (U = 1 eV on Pu)", "program": "dft", "known_error": "On 18 oxides and halides of Np and Pu in our tests, each left out of the fit of its elements' energies, it missed measured formation enthalpies by 0.04 eV per atom on average, but, partly against estimated enthalpies, it put some halides 0.05 to 0.27 too low."}, "notes": ["A learned potential took the relaxation's first steps, and DFT finished it. No distortion of lower symmetry was looked for, except any that an order of spins or orbitals brings, so the crystal may be unstable against one.", "The values with spin–orbit coupling rest on a further run, with no atom moved and the spins started along c. All the others leave it out.", "The hull is built from a list of measured and predicted phases of these elements, in the same method. Most of those were relaxed by a learned potential and then loosely by DFT, which in a few left the potential's cell as it was.", "The energies of the metals with a U, and of O₂, F₂ and Cl₂, each have a shift that is fitted to measured formation enthalpies.", "The density takes Pu's mass number as 244.", "A label such as Cs1 counts that element's sites, in the structure's order.", "The formation energy is relative to bcc Cs, hcp Mg, Pu's fitted energy and solid Br₂.", "Our list of phases has no other structure of this formula, so none was compared.", "In our tests, r²SCAN+U put plutonium's dihalides, Pu₂Cl₅ and Pu₂Br₅ 40 to 110 meV per atom below mixtures of the metal and the trihalide. That is doubtful, since a study of the phase diagram of Pu and PuCl₃ found no lower chloride (Los Alamos report LADC-5728).", "The moments on plutonium are the spins alone, without the orbital moment, which opposes the spin and is usually as large or larger. The real moments on plutonium, and their order, may be quite different, or they may vanish. With five 5f electrons plutonium's real moment is about 1 μB at most, and with six it is zero, so a larger spin here doesn't mean a larger real moment.", "Plutonium has no stable isotope, so this crystal is radioactive.", "The formation energy isn't corrected for spin–orbit coupling.", "In our tests on NpO₂ and PuO₂, the gap in r²SCAN+U was 0.9 to 1.4 eV too narrow (against the measured gaps in McCleskey et al., J. Appl. Phys. 113, 013515, 2013).", "With spin–orbit coupling a gap in r²SCAN+U is usually too narrow, so it needn't be nearer the real one than the gap without.", "r²SCAN+U can choose the wrong magnetic order, or give one to a crystal that really has none."], "caution": "Some of these results are doubtful; see the notes after them.", "values": {"formation_energy_eV_per_atom": -1.897, "energy_above_hull_meV_per_atom": 28, "band_gap_eV": 0.3, "gap_is_direct": true, "least_direct_gap_eV": 0.3, "density_g_per_cm3": 4.53, "volume_Å3_per_atom": 34.48, "magnetic_order": "ferromagnetic", "kind_of_order_is_decided_in_this_method": false, "net_moment_μB_per_formula_unit": 6.0, "band_gap_with_spin_orbit_eV": 0.0, "dimensions_of_bonding": 3, "is_polar": false, "nearest_neighbours_Å": {"Mg–Br": 2.66, "Pu–Br": 2.97, "Cs–Br": 3.9}, "neighbours": {"Cs1": "12 Br (6 at 3.90 and 6 at 3.93 Å) [CsBr₁₂ cuboctahedron]", "Cs2": "12 Br (3 at 3.90, 6 at 3.93 and 3 at 4.05 Å) [CsBr₁₂ cuboctahedron]", "Mg": "6 Br (3 at 2.66 and 3 at 2.72 Å) [MgBr₆ octahedron]", "Pu": "6 Br at 2.97 Å [PuBr₆ octahedron]", "Br1": "2 Mg at 2.72 Å (180° apart) and 4 Cs (2 at 3.90 and 2 at 3.93 Å)", "Br2": "1 Mg at 2.66 Å, 1 Pu at 2.97 Å and 4 Cs (1 at 3.90, 2 at 3.93 and 1 at 4.05 Å)"}, "lowest_mixture_of_other_formulas": [{"formula": "CsMgBr3", "space_group": "P6_3/mmc", "share_of_atoms": 0.56, "formation_energy_eV_per_atom": -1.901, "structure_is_from": "the Materials Project"}, {"formula": "Cs4Pu6Br19", "space_group": "I23", "share_of_atoms": 0.232, "formation_energy_eV_per_atom": -2.036, "structure_is_from": "Alexandria"}, {"formula": "Cs3PuBr6", "space_group": "P2_1/c", "share_of_atoms": 0.187, "formation_energy_eV_per_atom": -2.081, "structure_is_by_analogy": true}, {"formula": "Mg", "share_of_atoms": 0.021}], "energy_above_that_mixture_meV_per_atom": 28}, "structure": {"cell": {"a": 7.853, "c": 9.683}, "sites": [["Cs", "1a", 0, 0, 0], ["Cs", "2d", "1/3", "2/3", 0.3278], ["Mg", "2d", "1/3", "2/3", 0.8449], ["Pu", "1b", 0, 0, 0.5], ["Br", "3e", 0.5, 0, 0], ["Br", "6i", 0.1755, 0.8245, 0.682]], "relaxed_in": "r²SCAN+U (U = 1 eV on Pu)", "before_relaxation": {"source": "a calculated one from the Alexandria database", "space_group": "P-3m1", "cell": {"a": 7.931, "c": 9.76}, "sites": [["Cs", "1a", 0, 0, 0], ["Cs", "2d", "1/3", "2/3", 0.3254], ["Mg", "2d", "1/3", "2/3", 0.8441], ["Pu", "1b", 0, 0, 0.5], ["Br", "3e", 0.5, 0, 0], ["Br", "6i", 0.1743, 0.8257, 0.678]]}}, "notes_on_the_results": {"notes": ["Through its 6 Br, Mg shares corners with 3 Mg (Mg–Br–Mg 180°) and 3 Pu. Through its 6 Br, Pu shares corners with 6 Mg. That count leaves out Cs.", "The magnetic order is undecided, since the lowest states are too close to rank with confidence. The spins lie 7.9 Å or more apart and hardly couple, so they would be paramagnetic at all but the lowest temperatures.", "The gap depends on the order: in r²SCAN+U and on the same k-points, another state, with opposed spins and no net moment, has a gap that is 0.09 eV wider.", "Occupations of the f shells' natural orbitals, out of 1 for each spin, with U = 1 eV on Pu: Pu, majority 1.00 × 4, 0.98 × 2, 0.02 and minority 0.02 × 2, 0.01 × 4, 0.00. These 5f orbitals are found without spin–orbit coupling, which would mix them, so the real states are combinations of them.", "The electrons with a U may settle in several states, and this is the lowest that a search found in this cell. The orbitals with a U have less symmetry than the starting structure, and the atoms were free to follow.", "The band gap is direct, at Γ. Both edges of the gap belong to the majority spin.", "With spin–orbit coupling any gap is at most 0.02 eV."]}, "run_times": {"relaxation_and_ground_state": ["The learned potential PET-OMat, first guess at the structure, which DFT may not use (15 atoms): 9 s on 4 vCPUs (AMD EPYC).", "r²SCAN+U single point, 9 runs (15 atoms, spin-polarised): from 44 s (16 k-points, light settings) to 4.2 min (18 k-points) on 4 vCPUs (Intel Xeon), summing to 19 min.", "r²SCAN+U single point, 6 runs (spin-polarised): from 18 s (15 atoms, 36 k-points, light settings) to 2.1 min (15 atoms, 128 k-points) on 16 vCPUs (Intel Xeon), summing to 5.3 min.", "r²SCAN+U search for the lowest filling of the orbitals, 2 runs (15 atoms, 9 k-points, spin-polarised, light settings): 36 s to 4.6 min each on 4 vCPUs (Intel Xeon).", "r²SCAN+U relaxation, 4 runs (spin-polarised): from 2.1 min (15 atoms, 36 k-points, 4 steps) to 6.4 min (30 atoms, 42 k-points, 2 steps) on 16 vCPUs (Intel Xeon), summing to 15 min.", "r²SCAN+U single point with band energies, 3 runs (15 atoms, spin-polarised): from 48 s (36 k-points, bands at 14 k-points) to 97 s (84 k-points, bands at 90 k-points) on 16 vCPUs (Intel Xeon), summing to 3.5 min.", "r²SCAN+U+SOC single point with band energies (15 atoms, 36 k-points, bands at 14 k-points): 18 min on 16 vCPUs (Intel Xeon).", "Together these used 13 vCPU-hours."]}}